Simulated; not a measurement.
{"formula": "TiCoCuIn", "space_group": "F-43m", "property": "Bader charges", "method": {"name": "r²SCAN, with Bader's analysis of the density", "program": "our DFT code", "known_error": "In our tests on over 100 crystals, our DFT code's and VASP's mean charges of an element differed by 0.01 e in the median, and by about 0.3 e at most, in perchlorates, where our DFT code's match a calculation with all the electrons."}, "notes": ["A Bader charge is not an oxidation state: in a salt it's usually smaller, and in an alloy it also counts how the atoms share the space.", "Our own script averages the atoms' charges, and gives any maximum of the density on a bond between two like atoms of a non-metal or metalloid to those atoms.", "Electrons between the atoms, as in an electride, count as an atom's unless the density has a maximum there.", "The remaining notes are on the crystal's structure and ground state.", "r²SCAN puts the magnetic metals Cr, Fe and Co too low in energy beside many of their compounds, so one that has been made can seem unstable, most of all where that element is among its competing phases.", "r²SCAN can give a metal moments that are too large, or that the real one lacks, and can choose the wrong order."], "caution": "The crystal's structure or ground state is in some doubt; see the notes after the results.", "values": {"mean_charges_e": {"Ti": 1.31, "Co": -0.68, "Cu": -0.62, "In": -0.01}, "mean_basin_volumes_Å3": {"Ti": 10.7, "Co": 15.5, "Cu": 14.8, "In": 17.4}}, "structure": {"cell": {"a": 6.157}, "sites": [["Ti", "4a", 0, 0, 0], ["Co", "4c", 0.25, 0.25, 0.25], ["Cu", "4d", 0.75, 0.75, 0.75], ["In", "4b", 0.5, 0.5, 0.5]], "relaxed_in": "r²SCAN", "starting_structure": "a calculated one from the Open Quantum Materials Database"}, "ground_state": {"method": "r²SCAN", "program": "our DFT code", "energy_above_hull_meV_per_atom": 62, "magnetic_order": "antiferromagnetic"}, "notes_on_the_results": {"notes": ["The remaining notes are on the crystal's structure and ground state.", "In its magnetic order, a distortion shifts atoms by up to 0.01 Å, which is averaged out in the structure that is given."]}, "run_times": {"this_property": ["Our DFT code, r²SCAN single point with Bader charges (8 atoms, 864 k-points, spin-polarised): 51 s on 16 vCPUs (AMD EPYC)."]}}